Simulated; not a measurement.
{"formula": "CaYP7O20", "space_group": "C2/c", "property": "elastic stiffness", "method": {"name": "r²SCAN, from the stresses under strains of about 1% with the atoms relaxed, at 0 K", "program": "dft", "known_error": "In our tests of r²SCAN on semiconductors and insulators without moments, the bulk modulus was typically 6% from the measured one (167 crystals), and the shear modulus 4%, mostly too high (57)."}, "notes": ["The constants are the independent ones, in Voigt's notation, with x along a and y in the plane of a and b.", "The first three moduli are a polycrystal's, as Hill's means of Reuss's and Voigt's bounds, and they give the sound speeds and the Debye temperature. The hydrostatic bulk modulus is a single crystal's, in the limit of zero pressure. The minimum conductivity is Cahill's estimate of what vibrations alone would carry in the same solid fully disordered, at high temperature, and isn't the crystal's.", "An elastically stable crystal can still have unstable vibrations.", "The remaining notes are on the crystal's structure and ground state.", "The gap in r²SCAN is typically 20 to 30% too narrow, by our tests."], "values": {"bulk_modulus_GPa": 43.2, "shear_modulus_GPa": 30.5, "young_modulus_GPa": 74.0, "poisson_ratio": 0.21, "elastically_stable": true, "elastic_constants_GPa": {"C11": 96.5, "C12": 35.3, "C13": 9.4, "C22": 78.4, "C23": 26.8, "C33": 75.6, "C44": 41.0, "C55": 25.1, "C66": 35.8, "C15": -13.8, "C25": 1.0, "C35": 5.4, "C46": 2.8}, "density_g_per_cm3": 2.52, "hydrostatic_bulk_modulus_GPa": 42.6, "bulk_modulus_bounds_GPa": [42.6, 43.7], "shear_modulus_bounds_GPa": [28.6, 32.3], "universal_anisotropy_index": 0.67, "bulk_over_shear_modulus": 1.42, "young_moduli_along_x_y_z_GPa": [72.5, 57.5, 65.4], "linear_compressibilities_along_x_y_z_per_TPa": [7.45, 5.93, 10.1], "longitudinal_sound_speed_km_per_s": 5.76, "transverse_sound_speed_km_per_s": 3.48, "mean_sound_speed_km_per_s": 3.84, "debye_temperature_K": 463, "minimum_lattice_thermal_conductivity_W_per_m_K": 1.2}, "structure": {"cell": {"a": 24.846, "b": 6.9, "c": 10.728, "beta": 107.54}, "sites": [["Ca", "4a", 0, 0, 0], ["Y", "4c", 0.25, 0.25, 0], ["P", "4e", 0, 0.6428, 0.25], ["P", "8f", 0.0874, 0.3683, 0.2424], ["P", "8f", 0.1401, 0.121, 0.4617], ["P", "8f", 0.1784, 0.4273, 0.6702], ["O", "8f", 0.0112, 0.2581, 0.6392], ["O", "8f", 0.0521, 0.4922, 0.3123], ["O", "8f", 0.0558, 0.217, 0.156], ["O", "8f", 0.0818, 0.0658, 0.4504], ["O", "8f", 0.1155, 0.4795, 0.6721], ["O", "8f", 0.139, 0.296, 0.3589], ["O", "8f", 0.1691, 0.2242, 0.5994], ["O", "8f", 0.1817, 0.024, 0.9449], ["O", "8f", 0.1957, 0.426, 0.0887], ["O", "8f", 0.2148, 0.3954, 0.8062]], "relaxed_in": "r²SCAN", "starting_structure": "a calculated one from the Materials Project"}, "ground_state": {"method": "r²SCAN", "program": "dft", "energy_above_hull_meV_per_atom": 3, "magnetic_order": "none"}, "run_times": {"this_property": ["r²SCAN relaxation in a fixed cell for the elastic constants, 9 runs (58 atoms, 24 k-points): from 17 s (4 steps) to 90 s (8 steps) on 16 vCPUs, summing to 6.6 min."]}}